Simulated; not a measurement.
{"formula": "SrB4O7", "space_group": "Pmn2_1", "property": "orbital make-up of the electronic states", "method": {"name": "r²SCAN, with Löwdin's projections of the states", "program": "our DFT code", "known_error": "In our tests on 61 crystals, our DFT code and VASP agreed within 0.05 eV on a centre and 1 point on a share nine times in ten, but another choice of orbitals often changes a share by 10 to 60% of itself, and typically moves a centre by 0.1 eV, or by 0.3 for an early metal's d and 0.7 for a metal's p."}, "notes": ["Our DFT code projects the states on free atoms' orbitals, made orthogonal by Löwdin's method, and our own script averages over energy, so counts and shares are approximate.", "A shell's centre is the mean energy of the middle 80% of its filled states, over all its element's atoms, and its marks are the means around their 10% and 90% points. Its count includes its share of the bonds, so a formally empty shell has one too.", "What a shell has below the lowest energy that is counted, as in the 2s bands of N, O and F, is left out, so its count can be short.", "Energies are from the valence-band top, and states are counted down to −12 eV. A shell may have gaps between its marks, so its centre is a mean and needn't be a level. Weight in a distant band can pull a mark far out, and the centre too.", "The shares of the highest filled and the lowest empty state are means over any states that are degenerate with them. Those within 0.3 eV can differ, since a flatter band nearby can outweigh that state.", "The rest of the states lies in shells that aren't named, such as most elements' outer s, or in no orbital, as between the atoms. Most metals' empty p shells aren't projected on, so their neighbours' counts and shares take in part of that weight.", "The empty d shell of Sr is projected on for the shares, and not for the counts.", "The d shell of Sr is wide enough to take in part of the neighbours' states, so its weight in the filled states can be too high.", "The remaining notes are on the crystal's structure and ground state.", "The gap in r²SCAN is typically 20 to 30% too narrow, by our tests."], "values": {"filled_shells": {"B 2p": {"electrons_per_atom": 1.1, "centre_eV": -5.84, "lower_mark_eV": -8.1, "upper_mark_eV": -2.7}, "O 2p": {"electrons_per_atom": 4.9, "centre_eV": -3.35, "lower_mark_eV": -7.9, "upper_mark_eV": -0.6}}, "shares_within_0.3_eV_of_the_valence_band_top_percent": {"O 2p": 96, "Sr 4d": 1, "B 2p": 1, "the rest": 2}, "shares_within_0.3_eV_of_the_conduction_band_bottom_percent": {"Sr 4d": 78, "B 2p": 5, "O 2p": 4, "the rest": 13}, "shares_of_the_highest_filled_state_percent": {"O 2p": 97, "Sr 4d": 1, "the rest": 2}, "shares_of_the_lowest_empty_state_percent": {"Sr 4d": 70, "B 2p": 4, "O 2p": 2, "the rest": 25}}, "structure": {"cell": {"a": 10.719, "b": 4.429, "c": 4.238}, "sites": [["Sr", "2a", 0, 0.2115, 0], ["B", "4b", 0.1217, 0.674, 0.4704], ["B", "4b", 0.249, 0.8218, 0.9952], ["O", "2a", 0, 0.7723, 0.5761], ["O", "4b", 0.1355, 0.7264, 0.1342], ["O", "4b", 0.1414, 0.357, 0.5418], ["O", "4b", 0.2223, 0.868, 0.6381]], "relaxed_in": "r²SCAN", "starting_structure": "a measured one from the Crystallography Open Database"}, "ground_state": {"method": "r²SCAN", "program": "our DFT code", "energy_above_hull_meV_per_atom": 0, "magnetic_order": "none"}, "run_times": {"this_property": ["Our DFT code, r²SCAN single point with density of states, 2 runs (24 atoms, 108 k-points, 1,014-point k-mesh for the density of states): 33 to 40 s each on 16 vCPUs (AMD EPYC).", "Of these, the runs added for the analysis of the shells used 11 vCPU-minutes.", "Of these, the runs added for the analysis of the band edges used 8.8 vCPU-minutes."]}}